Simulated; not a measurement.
{"formula": "TiRh3", "space_group": "Pm-3m", "property": "relaxed structure and ground state", "method": {"name": "LDA", "program": "dft", "in_general": "The crystal is relaxed with density functional theory in a plane-wave PAW code, using LDA, the local density approximation, with spin. DFT starts from a learned potential's guess (PET-MAD or PET-OMat) where that lies near the starting structure, and from the starting structure too where the guess goes far. A few collinear magnetic orders are tried wherever a moment survives, and the relaxation keeps the starting symmetry unless such an order lowers it. All this is at 0 K, for perfectly ordered crystals, without zero-point energy, spin–orbit coupling, a Hubbard U or long-range dispersion forces.", "caveats": ["Its PAW files were made for PBE, and in tests two programs' LDA formation energies typically differed by 0.01 eV per atom, and by 0.02 in oxides."]}, "values": {"volume_Å3_per_atom": 13.4, "density_g_per_cm3": 11.05, "formation_energy_eV_per_atom": -0.652, "band_gap_eV": 0.0, "magnetic_order": "none"}, "structure": {"cell": {"a": 3.77}, "sites": [["Ti", "1a", 0, 0, 0], ["Rh", "3c", 0, 0.5, 0.5]], "relaxed_in": "LDA", "starting_structure": "a measured one from the Crystallography Open Database", "before_relaxation": {"space_group": "Pm-3m", "cell": {"a": 3.822}, "sites": [["Ti", "1a", 0, 0, 0], ["Rh", "3c", 0, 0.5, 0.5]]}}, "measured": ["Measured at an unlisted temperature: a = 3.822 Å (Transactions of the American Institute of Mining, Metallurgical and Petroleum Engineers 215, 976, 1959; COD 1537861). The relaxed volume is 4.0% smaller."], "notes_on_the_results": {"notes": ["Relaxed TiRh₃: space group Pm-3m, 4 atoms in the primitive cell, 13.40 Å³ per atom, 11.05 g/cm³", "Neighbours: Ti has 12 Rh at 2.67 Å [cuboctahedron]. Rh has 4 Ti at 2.67 Å and 8 Rh at 2.67 Å [cuboctahedron]. The shortest Ti–Ti distance is 3.77 Å.", "Formation energy: −0.652 eV per atom, from ω-Ti (space group P6/mmm; LDA puts this form 24 meV per atom lower than hcp Ti) and fcc Rh (space group Fm-3m).", "Magnetism: no moments. No lower state came from starting with parallel or opposed spins.", "Band gap (LDA): none, so it is a metal. The density of states at the Fermi level, averaged over about 0.1 eV, is 0.83 per eV per atom."]}, "run_times": {"this_calculation": ["LDA single point, 10 runs: from 3 s (4 atoms, 864 k-points, light settings) to 9 s (8 atoms, 432 k-points, spin-polarised, light settings) on 4 vCPUs (Intel Xeon), summing to 51 s.", "LDA relaxation, 2 runs (4 atoms, 4 steps): 4 s (686 k-points) and 8 s (4,000 k-points) on 4 vCPUs (Intel Xeon).", "LDA single point with band energies (4 atoms, 864 k-points, bands at 146 k-points): 7 s on 4 vCPUs (Intel Xeon).", "Together these used 4.7 vCPU-minutes."]}}